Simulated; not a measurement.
{"formula": "Tl2CdSnS4", "space_group": "I-42m", "property": "band gap", "method": {"name": "HSE06, without phonons or spin–orbit coupling, but for the values that name the coupling", "program": "dft", "known_error": "In our tests on 56 compounds of Tl, Pb or Bi, HSE06 without spin–orbit coupling missed the measured gap by 0.5 eV on average, and was usually too wide."}, "notes": ["The change that spin–orbit coupling makes to the gap is from HSE06 made self-consistent with it.", "In our tests on 16 gaps under 4 eV, HSE06 with the coupling was 0.2 eV narrower than measured on average, and it can be 1 eV narrower in an ionic crystal.", "Coordinates of k are in the reciprocal axes of the conventional cell."], "values": {"band_gap_eV": 1.44, "gap_type": "direct", "valence_top_at": "zone-boundary point k = (1, 0, 0)", "conduction_bottom_at": "zone-boundary point k = (1, 0, 0)", "least_direct_gap_eV": 1.44, "band_gap_with_spin_orbit_eV": 1.22, "least_direct_gap_with_spin_orbit_eV": 1.22}, "structure": {"cell": {"a": 7.781, "c": 6.697}, "sites": [["Tl", "4c", 0, 0.5, 0], ["Cd", "2a", 0, 0, 0], ["Sn", "2b", 0, 0, 0.5], ["S", "8i", 0.1687, 0.1687, 0.2688]], "relaxed_in": "r²SCAN+rVV10", "starting_structure": "a calculated one, made by putting other elements into a structure from the Materials Project or the Crystallography Open Database and relaxing it with the learned potential PET-OMat"}, "ground_state": {"method": "r²SCAN+rVV10", "program": "dft", "energy_above_hull_meV_per_atom": 7, "band_gap_eV": 1.18, "band_gap_with_spin_orbit_eV": 0.95, "magnetic_order": "none"}, "run_times": {"this_property": ["HSE06 single point with band energies, 2 runs (8 atoms): 13 s (3×3×3 k-mesh, bands at 1 k-point) and 23 s (5×5×5 k-mesh, bands at 2 k-points) on 16 vCPUs (Intel Xeon).", "HSE06+SOC single point with band energies (8 atoms, 3×3×3 k-mesh, bands at 1 k-point): 28 s on 16 vCPUs (AMD EPYC).", "Together these used 17 vCPU-minutes."]}}